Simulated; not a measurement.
{"formula": "In2SeS2", "space_group": "I4_1md", "property": "surface energy and band edges", "of": {"face": "(1 0 1)", "terminations": ["half a plane of In, with Se at 0.75 Å beneath it as cut", "half a plane of In, with 3 S at 1.62 Å beneath it as cut"]}, "method": {"name": "r²SCAN+rVV10 on a slab, with HSE06 for the band edges that are marked so", "program": "dft", "known_error": "We haven't tested such a face's values against measurement."}, "notes": ["The cut leaves half of one plane on each side, and a face that ends in a whole plane can have very different values.", "The cut breaks 3.1 In–S (2.47 to 2.53 Å) and 1.0 In–Se (2.53 Å) bonds per nm², for the two new faces together.", "The slab's two sides differ, so its energy and stress are their means, and any pair of numbers is in the order of the terminations.", "The slab is bare and stoichiometric. A learned potential (PET-OMat) chose its cut and starting positions, from which r²SCAN+rVV10 relaxed it, with its middle held. A reconstruction may have been missed.", "The remaining notes are on the crystal's structure and ground state.", "The gap in r²SCAN+rVV10 is typically 20 to 30% too narrow, by our tests."], "caution": "Some of these results are doubtful; see the notes after them.", "values": {"mean_surface_energy_J_per_m2": 0.59, "ionisation_energy_eV": null, "electron_affinity_eV": null, "mean_tensile_surface_stress_averaged_over_directions_N_per_m": 0.2, "outer_atoms_move_out_from_slab_middle_A": [{"In": -0.19}, {"In": 0.22}]}, "structure": {"cell": {"a": 7.324, "c": 11.245}, "sites": [["In", "8b", 0, 0.234, 0], ["Se", "4a", 0, 0, 0.6066], ["S", "8b", 0, 0.2499, 0.2194]], "relaxed_in": "r²SCAN+rVV10", "starting_structure": "a calculated one, made by putting other elements into a structure from the Materials Project or the Crystallography Open Database and relaxing it with the learned potential PET-OMat", "slab": {"atoms": 80, "thickness_A": 24.5, "surface_cell": {"a": 7.64, "b": 12.87, "gamma": 92.8}}}, "ground_state": {"method": "r²SCAN+rVV10", "program": "dft", "energy_above_hull_meV_per_atom": 70, "magnetic_order": "none"}, "notes_on_the_results": {"notes": ["Once relaxed, the slab seems to have an electric field inside, which tilts its levels from one face to the other. So its levels are unreliable, and aren't given as values.", "Relaxing forms new Se–S bonds of 2.24 Å.", "It moves In atoms by up to 1.5 Å, so the values are of a face that has rearranged, and may no longer end as it was cut.", "The slab has a gap of at most 0.2 eV, because its faces have states of their own or charge passes between them. Moments or a larger reconstruction could widen the gap and lower the energy.", "Another cut of this face, which the learned potential puts about as low or lower, wasn't calculated to the end or failed a check."]}, "run_times": {"this_property": ["The learned potential PET-OMat, first guess at the structure, which DFT may not use (10 atoms): 14 s on 4 vCPUs (AMD EPYC).", "The learned potential PET-OMat, screening and relaxations of candidate slabs, 4 runs (at most 128 atoms): from 68 s (1 face) to 4.5 min (12 faces) on 16 vCPUs, summing to 9.5 min.", "r²SCAN+rVV10 relaxation in a fixed cell, 7 runs (cell with vacuum): from 50 s (30 atoms, 6 k-points, 7 steps) to 7.7 min (80 atoms, 15 k-points, 8 steps) on 16 vCPUs (AMD EPYC), summing to 19 min.", "r²SCAN+rVV10 single point, 17 runs: from 24 s (40 atoms, 9 k-points, cell with vacuum) to 12 min (100 atoms, 24 k-points, cell with vacuum) on 16 vCPUs (AMD EPYC), summing to 45 min.", "r²SCAN+rVV10 single point, 9 runs: from 14 s (10 atoms, 45 k-points) to 68 s (30 atoms, 6 k-points, cell with vacuum) on 4 vCPUs (AMD EPYC), summing to 4.7 min.", "r²SCAN+rVV10 single point (80 atoms, 40 k-points, cell with vacuum): 8.1 min on 32 vCPUs (AMD EPYC).", "r²SCAN+rVV10 single point with band energies, 3 runs (cell with vacuum): from 67 s (40 atoms, 9 k-points, bands at 20 k-points) to 12 min (80 atoms, 40 k-points, bands at 17 k-points) on 16 vCPUs (AMD EPYC), summing to 14 min.", "r²SCAN+rVV10 single point with band energies, 2 runs (10 atoms, bands at 1 k-point): 10 s (3×3×3 k-mesh) and 12 s (32 k-points) on 4 vCPUs (AMD EPYC).", "HSE06 single point (10 atoms, 32 k-points): 21 s on 16 vCPUs (Intel Xeon).", "HSE06 single point, 2 runs (30 atoms, 4 k-points, cell with vacuum): 7.5 to 13 min each on 16 vCPUs (AMD EPYC).", "HSE06 single point (60 atoms, 6 k-points, cell with vacuum): 95 min on 32 vCPUs (AMD EPYC).", "Together these used 84 vCPU-hours.", "These runs were for 6 cuts of its faces together."]}}